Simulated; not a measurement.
{"formula": "Nb2Fe3Ni", "space_group": "P6_3/mmc", "property": "relaxed structure and formation energy", "method": {"name": "r²SCAN", "program": "dft", "known_error": "On magnetic metals in our tests, it missed measured formation enthalpies by 0.08 eV per atom and volumes by 2% on average. Its competing phases and elements may have used any of our builds. Put on one zero, their energies agreed within 0.13 meV per atom in nine of ten, but about one magnetic run in fifty ended in another state."}, "notes": ["A learned potential took the relaxation's first steps, and DFT finished it. No distortion of lower symmetry was looked for, except any that an order of spins or orbitals brings, so the crystal may be unstable against one.", "The hull is built from a list of measured and predicted phases of these elements, in the same method. Most of those were relaxed by a learned potential and then loosely by DFT, which in a few left the potential's cell as it was.", "In our tests the cohesive energies of 22 transition metals missed by 0.4 eV per atom on average, and a compound carries its elements' errors in proportion.", "The states at the Fermi level are averaged over about 0.1 eV.", "The formation energy is relative to bcc Nb, ferromagnetic bcc Fe and ferromagnetic fcc Ni.", "Our list of phases has no other structure of this formula, so none was compared.", "r²SCAN puts the magnetic metals Cr, Fe and Co too low in energy beside many of their compounds, so one that has been made can seem unstable, most of all where that element is among its competing phases. In our tests, the formation energies of CoSb, Co₂P, Zr₂Co, HfCo₂, FeGe, FeSi and Cr₃Si lay about 0.1 to 0.2 eV per atom above measured ones, but those of Pt's alloys with Cr or Fe (CrPt₃, FePt, FePt₃ and Fe₃Pt) lay about as far below.", "r²SCAN can give a metal moments that are too large, or that the real one lacks, and can choose the wrong order."], "structure": {"cell": {"a": 4.799, "c": 7.989}, "sites": [["Nb", "4f", "1/3", "2/3", 0.0588], ["Fe", "6h", 0.8311, 0.6622, 0.25], ["Ni", "2a", 0, 0, 0]], "relaxed_in": "r²SCAN", "before_relaxation": {"source": "a calculated one from the Alexandria database", "space_group": "P6_3/mmc", "cell": {"a": 4.771, "c": 7.985}, "sites": [["Nb", "4f", "1/3", "2/3", 0.0651], ["Fe", "6h", 0.8309, 0.6618, 0.25], ["Ni", "2a", 0, 0, 0]]}}, "values": {"formation_energy_eV_per_atom": -0.075, "energy_above_hull_meV_per_atom": 15, "cohesive_energy_eV_per_atom": 5.33, "band_gap_eV": 0.0, "states_at_fermi_level_per_eV_per_atom": 0.93, "unenhanced_sommerfeld_coefficient_mJ_per_K2_per_mol_of_atoms": 2.19, "density_g_per_cm3": 8.59, "volume_Å3_per_atom": 13.28, "magnetic_order": "antiferromagnetic", "kind_of_order_is_decided_in_this_method": true, "net_moment_μB_per_formula_unit": 0.0, "dimensions_of_bonding": 3, "is_polar": false, "nearest_neighbours_Å": {"Fe–Fe": 2.37, "Fe–Ni": 2.44, "Nb–Ni": 2.81}, "neighbours": {"Nb": "3 Ni at 2.81 Å, 9 Fe (3 at 2.82 and 6 at 2.84 Å) and 4 Nb (3 at 2.93 and 1 at 3.05 Å)", "Fe": "4 Fe (2 at 2.37 and 2 at 2.43 Å), 2 Ni at 2.44 Å and 6 Nb (2 at 2.82 and 4 at 2.84 Å) [icosahedron]", "Ni": "6 Fe at 2.44 Å and 6 Nb at 2.81 Å [icosahedron]"}, "shortest_distances_of_other_pairs_Å": {"Ni–Ni": 3.99}, "lowest_mixture_of_other_formulas": [{"formula": "NbFe5", "space_group": "F-43m", "share_of_atoms": 0.6, "formation_energy_eV_per_atom": -0.019, "structure_is_from": "Alexandria"}, {"formula": "Nb7Ni6", "space_group": "R-3m", "share_of_atoms": 0.26, "formation_energy_eV_per_atom": -0.21, "structure_is_from": "the Materials Project"}, {"formula": "Nb2Ni", "space_group": "I4/mcm", "share_of_atoms": 0.14, "formation_energy_eV_per_atom": -0.169, "structure_is_by_analogy": true}], "energy_above_that_mixture_meV_per_atom": 15}, "run_times": {"relaxation_and_ground_state": ["The learned potential PET-OMat, first guess at the structure, which DFT may not use (12 atoms): 7 s on 4 vCPUs (Intel Xeon).", "r²SCAN single point (12 atoms, 75 k-points, spin-polarised): 21 s on 4 vCPUs (AMD EPYC).", "r²SCAN relaxation, 3 runs (12 atoms, 320 k-points, spin-polarised): from 16 s to 57 s (both of those: 6 steps) on 16 vCPUs (AMD EPYC), summing to 90 s.", "r²SCAN single point, 5 runs (12 atoms, light settings): from 7 s (320 k-points) to 15 s (320 k-points, spin-polarised) on 4 vCPUs (AMD EPYC), summing to 61 s.", "r²SCAN single point, 13 runs (spin-polarised): from 12 s to 44 s (both of those: 12 atoms, 320 k-points, light settings) on 16 vCPUs, summing to 4.8 min.", "r²SCAN single point with band energies (12 atoms, 847 k-points, bands at 138 k-points, spin-polarised): 29 s on 16 vCPUs (AMD EPYC).", "Together these used 1.9 vCPU-hours."]}}